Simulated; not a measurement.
{"formula": "CoRhTe4", "space_group": "P2/m", "property": "orbital make-up of the electronic states", "method": {"name": "r²SCAN+rVV10, with Löwdin's projections of the states", "program": "our DFT code", "known_error": "In our tests on 61 crystals, our DFT code and VASP agreed within 0.05 eV on a centre and 1 point on a share nine times in ten, but another choice of orbitals often changes a share by 10 to 60% of itself, and typically moves a centre by 0.1 eV, or by 0.3 for an early metal's d and 0.7 for a metal's p."}, "notes": ["Our DFT code projects the states on free atoms' orbitals, made orthogonal by Löwdin's method, and our own script averages over energy, so counts and shares are approximate.", "A shell's centre is the mean energy of the middle 80% of its filled states, over all its element's atoms, and its marks are the means around their 10% and 90% points. Its count includes its share of the bonds, so a formally empty shell has one too.", "Energies are from the Fermi level, and states are counted down to −12 eV, or −17 for Te 5s and Te 5p. A shell may have gaps between its marks, so its centre is a mean and needn't be a level. Weight in a distant band can pull a mark far out, and the centre too.", "Densities of states are of both spins, and are converged to about 5%, except beside narrow peaks and in dips. Those at the Fermi level are averaged over about 0.1 eV, so beside a steep edge they take in its tail.", "The rest of the states lies in shells that aren't named, such as most elements' outer s, or in no orbital, as between the atoms. Most metals' empty p shells aren't projected on, so their neighbours' counts and shares take in part of that weight.", "These states are calculated without spin–orbit coupling, which would split Te 5p."], "values": {"filled_shells": {"Co 3d": {"electrons_per_atom": 8.0, "centre_eV": -1.61, "lower_mark_eV": -3.5, "upper_mark_eV": -0.6}, "Rh 4d": {"electrons_per_atom": 8.4, "centre_eV": -2.69, "lower_mark_eV": -4.9, "upper_mark_eV": -1.0}, "Te 5s": {"electrons_per_atom": 1.9, "centre_eV": -11.53, "lower_mark_eV": -12.8, "upper_mark_eV": -7.5}, "Te 5p": {"electrons_per_atom": 4.1, "centre_eV": -3.32, "lower_mark_eV": -5.6, "upper_mark_eV": -0.7}}, "states_at_the_fermi_level_per_eV_per_atom": 0.49, "mean_states_per_eV_per_atom_in_ranges_from_the_fermi_level": {"−1.5 to 0 eV": 1.12, "−0.3 to 0 eV": 0.53, "0 to 0.3 eV": 0.46, "0 to 1.5 eV": 0.4}, "shares_at_the_fermi_level_percent": {"Te 5p": 64, "Co 3d": 21, "Rh 4d": 10, "Te 5s": 2, "the rest": 3}, "states_at_the_fermi_level_per_eV_per_atom_of_its_element": {"Co 3d": 0.6, "Rh 4d": 0.3, "Te 5s": 0.013, "Te 5p": 0.47}}, "structure": {"cell": {"a": 5.494, "b": 3.819, "c": 6.667, "beta": 90.35}, "sites": [["Co", "1a", 0, 0, 0], ["Rh", "1f", 0, 0.5, 0.5], ["Te", "2m", 0.2507, 0, 0.3227], ["Te", "2n", 0.2399, 0.5, 0.844]], "relaxed_in": "r²SCAN+rVV10", "starting_structure": "a calculated one from the Alexandria database"}, "ground_state": {"method": "r²SCAN+rVV10", "program": "our DFT code", "energy_above_hull_meV_per_atom": 34, "magnetic_order": "none"}, "notes_on_the_results": {"notes": ["Within 1.5 eV of the Fermi level the density of states, per eV and atom and averaged over about 0.1 eV, is highest (1.88) at −1.15 eV. It stays above half of that from −1.93 to −0.53 eV, which reaches beyond those 1.5 eV. Within 1.5 eV of the Fermi level it is lowest (0.18) at +0.80 eV.", "The remaining notes are on the crystal's structure and ground state.", "Another structure of this formula, one built by analogy with a form of CoRhS₄, in space group P2_1/c, lies 28 meV per atom below the crystal."]}, "run_times": {"this_property": ["Our DFT code, r²SCAN+rVV10 single point with density of states (6 atoms, 378 k-points, 2,040-point k-mesh for the density of states): 27 s on 16 vCPUs (AMD EPYC)."]}}